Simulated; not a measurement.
{"formula": "Ag4SiS4", "space_group": "C2", "property": "dielectric response", "method": {"name": "r²SCAN perturbation theory, at 0 K", "program": "dft", "known_error": "In our tests against measurements, in r²SCAN, electronic permittivities over 5, in transition metals' compounds, were typically 16% too high (12 crystals)."}, "notes": ["In our tests on crystals that have gaps under 1.5 eV and no Pb or Bi, the electronic permittivity was up to 40% off.", "The indices and the reflectance, at normal incidence, hold well below the gap and above the vibrations, and the polarisability is by Clausius and Mossotti's relation. A single permittivity is a mean over directions, and the single index and the reflectance follow from the mean electronic permittivity. The principal indices are listed lowest first, and the birefringence is their spread.", "Tensors have x along a and y in the plane of a and b, and a Born tensor is that of the atom at its site's listed position, with a row for each direction of the field. An element's sites are numbered in the structure's order.", "The listed frequencies are harmonic, at Γ and transverse, with each degenerate set given once, and a negative one is imaginary. Stability away from Γ wasn't calculated.", "The remaining notes are on the crystal's structure and ground state.", "r²SCAN puts Cu's and Ag's filled d levels too high, so such a compound's gap is typically 0.6 to 1.1 eV too narrow, and can close."], "caution": "Some of these results are doubtful; see the notes after them.", "structure": {"cell": {"a": 11.273, "b": 6.358, "c": 6.04, "beta": 121.05}, "sites": [["Ag", "2a", 0, 0, 0], ["Ag", "2b", 0, 0.4068, 0.5], ["Ag", "4c", 0.1456, 0.0233, 0.6143], ["Si", "2a", 0, 0.5085, 0], ["S", "4c", 0.1264, 0.6902, 0.3415], ["S", "4c", 0.1464, 0.3121, 0.9682]], "relaxed_in": "r²SCAN", "starting_structure": "a calculated one from the Alexandria database"}, "values": {"static_permittivity": null, "electronic_permittivity": 7.36, "ionic_permittivity": null, "refractive_index": 2.71, "principal_refractive_indices": [2.514, 2.778, 2.833], "birefringence": 0.319, "reflectance_below_the_gap": 0.213, "electronic_polarisability_Å3_per_formula_unit": 30.1, "static_permittivity_tensor": null, "electronic_permittivity_tensor": [[6.41, 0, -0.35], [0, 8.03, 0], [-0.35, 0, 7.63]], "born_charges_e": [{"site": "Ag1", "mean": 1.06, "tensor": [[0.81, 0, 0.07], [0, 1.61, 0], [-0.03, 0, 0.75]]}, {"site": "Ag2", "mean": 0.81, "tensor": [[0.84, 0, -0.31], [0, 0.34, 0], [-0.33, 0, 1.24]]}, {"site": "Ag3", "mean": 1.36, "tensor": [[1.27, -0.16, 0.05], [-0.12, 1.43, 0.14], [0, 0.2, 1.37]]}, {"site": "Si", "mean": 2.87, "tensor": [[2.41, 0, 0.05], [0, 3.15, 0], [-0.48, 0, 3.03]]}, {"site": "S1", "mean": -1.98, "tensor": [[-1.48, 0.02, 0.02], [-0.14, -2.23, -0.73], [0.02, -0.49, -2.23]]}, {"site": "S2", "mean": -1.75, "tensor": [[-1.82, 0.34, 0.04], [0.55, -1.76, -0.28], [0.41, -0.39, -1.66]]}], "infrared_active_frequencies_cm-1": [-49, 24, 37, 38, 61, 64, 88, 95, 112, 125, 133, 144, 157, 173, 190, 224, 238, 241, 253, 287, 374, 470, 474, 495], "permittivity_that_each_adds": null, "other_optical_frequencies_cm-1": [], "highest_polar_longitudinal_frequency_cm-1": 514}, "ground_state": {"method": "r²SCAN", "program": "dft", "energy_above_hull_meV_per_atom": 87, "magnetic_order": "none"}, "notes_on_the_results": {"notes": ["The least direct gap is only 1.16 eV in r²SCAN, whose gaps are usually too narrow, so the electronic permittivity and the figures that grow with it may be too large. In our tests r²SCAN's ε∞ was 7% above measurement in GaAs, but 29% in Cu₂O, whose band edge has d states.", "The static permittivity is too unsure to count as a result. A vibration at Γ is imaginary, at 49i cm⁻¹, so in r²SCAN the crystal would distort, unless zero-point motion or heat holds it. The ions' response holds only at a minimum. Moving the atoms along the vibration at 49i cm⁻¹ would lower the space group to P1. From the electrons and the real vibrations alone, the static permittivity would be 13.2 along b, and from 9.98 to 21.6 in the plane of a and c, with a mean of 14.9.", "The lowest optical vibration's kinetic energy is 92% Ag, and the highest one's 64% Si and 36% S.", "By site, the lowest vibration's kinetic energy is 69% Ag1 and 23% Ag3."]}, "run_times": {"this_property": ["r²SCAN DFPT Γ-point phonons, permittivity and Born charges with their ground state (9 atoms, 5×5×5 k-mesh, further k-points of its own for the field's response): 2.7 min on 16 vCPUs (Intel Xeon)."]}}